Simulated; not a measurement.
{"formula": "Cu4Au", "space_group": "Immm", "property": "plasma frequency and Fermi velocity", "method": {"name": "r²SCAN", "program": "The DFT code and BoltzTraP2 26.3.1", "known_error": "In our tests on 28 metals, its plasma frequencies missed the measured ones by 13% in the median and were mostly too high, most of all in the magnets Fe and FeSn, at 1.7 and 2.6 times the measured."}, "notes": ["BoltzTraP2 interpolated the bands from 1296 irreducible k-points. The sums over the Fermi surface are at 300 K, without spin–orbit coupling. The plasma frequency is Drude's, unscreened. All electrons are taken to have one mean free path λ, which isn't calculated. Correlations that make electrons heavier are left out.", "The remaining notes are on the crystal's structure and ground state.", "Another structure of this formula, one from Alexandria in space group I4/m, lies 15 meV per atom below the crystal."], "values": {"plasma_frequency_eV": 7.79, "rms_fermi_velocity_1e5_m_per_s": 10.3, "resistivity_times_mean_free_path_1e-16_ohm_m2": 8.66, "lowest_plasma_frequency_eV": 7.15, "highest_plasma_frequency_eV": 8.22, "resistivity_times_mean_free_path_along_best_axis_1e-16_ohm_m2": 8.02, "resistivity_times_mean_free_path_along_worst_axis_1e-16_ohm_m2": 9.48}, "structure": {"cell": {"a": 2.684, "b": 3.514, "c": 13.515}, "sites": [["Cu", "4i", 0, 0, 0.2032], ["Cu", "4i", 0, 0, 0.3879], ["Au", "2a", 0, 0, 0]], "relaxed_in": "r²SCAN", "starting_structure": "a calculated one from the Alexandria database"}, "ground_state": {"method": "r²SCAN", "program": "dft", "energy_above_hull_meV_per_atom": 26, "magnetic_order": "none"}, "notes_on_the_results": {"notes": ["The plasma frequency is 8.22 eV along c, 7.96 along b and 7.15 along a, with a root mean square of 7.79. On their own k-mesh, these sums have 0.28 states per eV and atom at the Fermi level.", "The resistivity times λ is 8.02 × 10⁻¹⁶ Ω m² along c, 8.61 along b and 9.48 along a, with a harmonic mean of 8.66."]}, "run_times": {"this_property": ["r²SCAN single point with band energies, 4 runs (5 atoms, 640 k-points): from 16 s (bands at 320 k-points) to 23 s (bands at 507 k-points) on 4 vCPUs (AMD EPYC), summing to 72 s.", "r²SCAN single point with band energies (5 atoms, 640 k-points, bands at 1,296 k-points): 13 s on 16 vCPUs (AMD EPYC).", "BoltzTraP2, band interpolation and Boltzmann transport, 3 runs (5 atoms, 5 bands): from 8 s (229 irreducible k-points) to 17 s (1,296 irreducible k-points) on 4 vCPUs (AMD EPYC), summing to 37 s.", "Together these used 11 vCPU-minutes."]}}